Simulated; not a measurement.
{"formula": "Zn2WO4", "space_group": "C2/c", "property": "point defect", "of": {"defect": "Cl on O's site", "site": ["O", "8f", 0.1512, 0.2948, 0.676]}, "method": {"name": "r²SCAN supercell at one k-point, searched from several starting structures in PBEsol, relaxed in VASP, given its energies by single points in our DFT code, corrected for its size, and set against HSE06's band edges", "program": "VASP 6.6.1 for the supercells' structures, with our DFT code for their energies, our DFT code for the band edges and the permittivity, and pydefect 0.10.1 for the correction", "known_error": "Twenty donors' levels were 0.15 eV from measured ones on average, but the seven deeper than 0.1 eV were 0.4 off and the worst 1.4; formation energies were 0.5 eV off for Schottky and Frenkel pairs, nearly all in halides, and a like calculation of neutral oxygen vacancies was 0.8 eV off. All those tests but the oxygen vacancies' had VASP's energies for the supercells, and not our DFT code's. The cells weren't relaxed again in our DFT code, which would usually change the energies only slightly."}, "notes": ["A charge more negative than −1 would be unusual for this defect, and isn't counted. Its last electrons may be trapped on the host's atoms beside it. Whether a charge more negative than −1 is stable isn't known, since that turns on an energy that this method can't give.", "The remaining notes are on the crystal's structure and ground state.", "The gap in r²SCAN is typically 20 to 30% too narrow, by our tests."], "caution": "Some of these results are doubtful; see the notes after them.", "values": {"host_band_gap_eV": 1.87, "stable_charges": [1, 0, -1], "further_charges_may_be_stable": true, "transition_levels": [{"charges": "+1/0", "above_valence_band_eV": 0.81, "below_conduction_band_eV": 1.06}, {"charges": "0/-1", "above_valence_band_eV": null, "below_conduction_band_eV": null}], "formation_energy_with_fermi_level_at_valence_band_top_eV": {"+1": 0.88, "0": 1.69, "-1": 2.71}, "formation_energy_with_fermi_level_in_mid_gap_eV": 1.69, "growth_for_these_energies": {"favours_the_defect": "most", "chemical_potentials_from_elements_at_0_K_eV": {"Cl": -2.04, "O": -3.21}, "in_equilibrium_with": ["the phases into which the crystal would decompose, in its place", "elemental W", "solid ZnO from the Materials Project", "solid Zn₂W₃O₈ from our own calculations", "solid ZnCl₂ from the Materials Project"]}, "unpaired_electrons": {"+1": 0, "0": 1, "-1": 0}}, "structure": {"cell": {"a": 7.924, "b": 10.906, "c": 4.787, "beta": 115.23}, "sites": [["Zn", "8f", 0.1433, 0.1192, 0.4662], ["W", "4e", 0, 0.6029, 0.25], ["O", "8f", 0.1522, 0.4502, 0.1577], ["O", "8f", 0.1512, 0.2948, 0.676]], "relaxed_in": "r²SCAN", "starting_structure": "a calculated one from the Open Quantum Materials Database"}, "ground_state": {"method": "r²SCAN", "program": "our DFT code", "energy_above_hull_meV_per_atom": 92, "magnetic_order": "none"}, "notes_on_the_results": {"notes": ["Charges from +1 to −3 were calculated, in a supercell of 70 atoms whose images lie 10.2 Å apart. There, at one mean-value k-point, away from Γ, VASP relaxed 20 defect structures with PBEsol, and then, with r²SCAN, the best at each charge that the defect held. A relaxation stops, often at its first step in the second functional, once it is predicted to gain under 4 meV more in the first or 8 meV in the second, and that gain is counted. One that runs out of steps may have up to 50 meV left. The size correction (after Kumagai and Oba) uses a static permittivity of 13 to 31 by axis. Of two sites it is on the one that is lowest at a charge of +1, by 0.64 eV in PBEsol. Its other charges were started only there, and on another site its levels may differ.", "Aligned by the mean electrostatic potential, HSE06's valence-band top lies 0.14 eV below r²SCAN's, and its conduction-band bottom 0.36 eV above r²SCAN's, whose gap is 1.37 eV with the supercell's settings. These values leave out spin–orbit coupling, which narrows the ground state's gap by 0.05 eV. Unless it is said below, a deep level stays put while those edges move, so its depth changes by that edge's shift.", "The formation energies and levels are from single points in our DFT code with r²SCAN, at the same k-point, on the structures that VASP relaxed: the perfect cell's and the defect's at charges of +1, 0, −1, −2 and −3. The elements' energies are our DFT code's too, as the chemical potentials are. The structures, the spins, the orbitals that decide which states count and the relaxation that follows a capture are VASP's. So are r²SCAN's own gap and band edges above.", "At a charge of +1, it has 1 W at 2.28 Å and 2 Zn at 2.64 to 2.73 Å, where O had 1 W at 1.78 Å and 2 Zn at 2.15 to 2.22 Å, and lies 0.3 Å off the site, and one Zn atom has moved 0.9 Å away from the defect's site. At a charge of 0, with one unpaired electron and 79% of the atoms' spin on one W, it has 1 W at 2.34 Å and 2 Zn at 2.53 to 2.69 Å, where O had 1 W at 1.78 Å and 2 Zn at 2.15 to 2.22 Å, and lies 0.3 Å off the site, and one Zn atom has moved 0.9 Å away from the defect's site. At a charge of −1, it has 1 W at 2.43 Å, 2 Zn at 2.46 to 2.65 Å and 1 O at 2.93 Å, where O had 1 W at 1.78 Å, 2 Zn at 2.15 to 2.22 Å and 1 O at 2.77 Å. At a charge of −2, with one unpaired electron and 75% of the atoms' spin on two W, it has 1 W at 2.42 Å, 2 Zn at 2.45 to 2.64 Å and 2 O at 2.94 Å, where O had 1 W at 1.78 Å, 2 Zn at 2.15 to 2.22 Å and 2 O at 2.77 to 3.02 Å, and one Zn atom has moved 0.8 Å away from the defect's site.", "These energies put the crystal 92 meV per atom above its competing phases of other formulas, so it is taken as level with them, which narrows the chemical potentials' range or fixes them.", "Not every starting structure settled in the search for a distortion that traps a hole at a charge of −1, so a lower state at a charge of 0 may have been missed.", "At a charge of 0 the search for a trapped hole found one that is bound, but its level reached the gap's other edge, where this method can't follow it.", "These numbers aren't settled, and are only for information. Counted from the valence-band top, the runs put the level (−1/−2) at 1.38 eV.", "Cl₂ and O₂ are taken as no richer than at 1000 K and 1 bar, and all else is at 0 K. No growth is in equilibrium with so unstable a crystal. Its own atoms' chemical potentials are on average 0.09 eV higher than those that are used, and one element's may be many times that, which would shift the formation energies, but not the levels. The supercell's shape and volume were held, and the strain around this Cl reaches its images, so the formation energies may be too high or too low.", "The charge 0 is stable by only 0.10 eV, which is within this method's error, so it may not be stable at all. Only the nearest neighbours are listed, so longer bonds may be left out.", "At one or more charges, the potentials at the distant atoms, on which the correction for the supercell's size is aligned, disagree among themselves. So that correction is unusually uncertain there, and the values that it's likeliest to spoil aren't given."]}, "run_times": {"this_property": ["Our DFT code, r²SCAN single point (14 atoms, 60 k-points): 7 s on 4 vCPUs (AMD EPYC).", "Our DFT code, HSE06 single point with band energies (14 atoms, 90 k-points, bands at 4 k-points): 2.4 min on 16 vCPUs (AMD EPYC).", "Our DFT code, r²SCAN single point with band energies (14 atoms, 96 k-points, bands at 4 k-points): 11 s on 4 vCPUs (AMD EPYC).", "Our DFT code, r²SCAN DFPT Γ-point phonons, permittivity and Born charges with their ground state (14 atoms, 144 k-points, further k-points of its own for the field's response): 2.7 min on 16 vCPUs (AMD EPYC).", "pydefect, finite-size charge corrections, 32 runs: 2 to 4 s each on 4 vCPUs (AMD EPYC), summing to 74 s.", "Our DFT code, r²SCAN single point, 6 runs (70 atoms, 1 k-point): from 18 s (charged cell) to 89 s (spin-polarised, charged cell) on 4 vCPUs (Intel Xeon), summing to 4.6 min.", "Its runs, timed or not, include those on the perfect crystal, and any on an element, but not those behind its hull of competing phases."]}}